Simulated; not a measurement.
{"formula": "Hf2ZnIn", "space_group": "P4/mmm", "property": "optical response and colour of a metal", "method": {"name": "r²SCAN", "program": "dft", "known_error": "In our tests on 21 metals, its reflectance near 633 nm missed the measured one by 4 percentage points in the median, but by 19 to 28 in copper, TiN and AuAl₂, and in an earlier test by 38 in VN."}, "notes": ["The spectrum is that of independent particles, without local fields or spin–orbit coupling. The free electrons' damping isn't calculated, but taken as 0.1 eV. The transitions between bands are smeared by 0.1 eV, and their lifetimes, which would smooth peaks and dips, are left out.", "A reflectance is a flat surface's at normal incidence, and the colour is that of its mirror reflection in daylight. They and ε are means over polarisations. The film is free-standing and has that mean ε, and the sunlight is AM1.5G. The sphere is far smaller than the wavelength, and a value for a range is a mean over photon energy.", "The lowest plasmon is taken as the first energy at which ε₁ rises through zero with an ε₂ under 2, or under 5 if that zero is sharp. The strongest peak of energy loss can lie far higher. Over 8 eV ε₁ often grazes zero, so the plasmon can be many eV wide, and another zero could have counted. Its energy hasn't been tested against measurement."], "structure": {"cell": {"a": 3.052, "c": 8.378}, "sites": [["Hf", "2g", 0, 0, 0.2266], ["Zn", "1c", 0.5, 0.5, 0], ["In", "1d", 0.5, 0.5, 0.5]], "relaxed_in": "r²SCAN", "starting_structure": "a calculated one from the Alexandria database"}, "values": {"unscreened_plasma_energy_of_free_electrons_eV": 4.16, "least_unscreened_plasma_energy_over_polarisations_eV": 2.97, "polarisation_of_plasmon_and_onset": "across c", "lowest_plasmon_eV": 14.31, "interband_onset_eV": null, "reflectance_percent": {"450 nm": 46, "550 nm": 44, "633 nm": 49, "650 nm": 50}, "permittivity_at_633_nm": {"ε1": -0.07, "ε2": 15}, "interband_ε2": {"0.5 eV": 57, "0.75 eV": 32, "1 eV": 34, "1.25 eV": 27, "1.5 eV": 21, "2 eV": 14, "3 eV": 15, "5 eV": 11}, "plasmonic_quality_−ε1/ε2_at_633_nm": 0.01, "colour_CIELAB": {"L*": 73, "a*": 4, "b*": -1, "C*": 4}, "sunlight_absorbed_by_an_opaque_piece_percent": 44, "daylight_through_a_10_nm_film_percent": 31, "width_of_hyperbolic_range_eV": 0.0, "absorption_of_a_small_sphere_in_water_um2_per_um3": {"400 to 700 nm": 15, "700 to 1350 nm": 6.1}, "mean_interband_ε2_from_800_to_2500_nm": 31}, "ground_state": {"method": "r²SCAN", "program": "dft", "energy_above_hull_meV_per_atom": 51, "magnetic_order": "none"}, "notes_on_the_results": {"notes": ["The free electrons' plasma energy is 4.16 eV (4.6 across c and 3.0 along c). The plasmon is given for light polarised across c, where the crystal conducts best. That polarisation's ε₁ first rises through zero at 1.98 eV, but with an ε₂ of 14 that is too damped to count as a plasmon. The lowest zero that is sharp, or has little loss, is the plasmon at 14.31 eV.", "For light polarised across c, the ε₂ of the transitions between bands is already over 1 at 0.3 eV, the lowest energy that is looked at, so no onset is given. A clear window, in which it stays under 1 just above the plasmon, is looked for only where the plasmon lies under 5 eV.", "At 633 nm, by axis, ε is −0.34 + 14i across c and 0.45 + 16i along c.", "The absorption of a small sphere of it in water has no strong, clear peak between 0.5 and 5 eV, but rises to 49 μm² per μm³ by 5 eV. The sphere's plasmon needs ε₁ near −3.5 and a small ε₂.", "From 3.53 eV to 4.81 eV, ε₁ is negative for one polarisation and positive for another, and that is the widest of several such stretches. But to count as hyperbolic it has to be larger in size than ε₂ in both, and no such range is 0.05 eV wide. Within that stretch it comes nearest at 4.00 eV, where ε is −2.3 + 13i across c and 2.6 + 11i along c."]}, "run_times": {"this_property": ["r²SCAN single point with independent-particle optics (4 atoms, 768 k-points, 192-point k-mesh for the optics, 74 bands, k·p interpolation between the k-points): 33 s on 4 vCPUs (AMD EPYC)."]}}